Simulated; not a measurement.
{"formula": "K2SrThTe4", "space_group": "P2/m", "property": "orbital make-up of the electronic states", "method": {"name": "r²SCAN+rVV10, with Löwdin's projections of the states", "program": "our DFT code", "known_error": "In our tests on 61 crystals, our DFT code and VASP agreed within 0.05 eV on a centre and 1 point on a share nine times in ten, but another choice of orbitals often changes a share by 10 to 60% of itself, and typically moves a centre by 0.1 eV, or by 0.3 for an early metal's d and 0.7 for a metal's p."}, "notes": ["Our DFT code projects the states on free atoms' orbitals, made orthogonal by Löwdin's method, and our own script averages over energy, so counts and shares are approximate.", "A shell's centre is the mean energy of the middle 80% of its filled states, over all its element's atoms, and its marks are the means around their 10% and 90% points. Its count includes its share of the bonds, so a formally empty shell has one too.", "Energies are from the valence-band top, and states are counted down to −12 eV, or −17 for K 3p, Th 6d, Te 5s and Te 5p. A shell may have gaps between its marks, so its centre is a mean and needn't be a level. Weight in a distant band can pull a mark far out, and the centre too.", "The shares of the highest filled and the lowest empty state are means over any states that are degenerate with them. Those within 0.3 eV can differ, since a flatter band nearby can outweigh that state.", "In reality the 5f states of Th are much changed by spin–orbit coupling and by correlation, which are left out, so their figures are only a rough guide.", "The rest of the states lies in shells that aren't named, such as most elements' outer s, or in no orbital, as between the atoms. Most metals' empty p shells aren't projected on, so their neighbours' counts and shares take in part of that weight.", "The empty d shell of Sr is projected on for the shares, and not for the counts.", "The d shells of Sr and Th are wide enough to take in part of the neighbours' states, so their weight in the filled states can be too high.", "The f shell of Th is empty in the free atom, so its count is mixed in from other states, and its weight in the filled states depends much on the projection.", "r²SCAN puts the empty f levels of Th too low, so their share of the lowest empty states can be too high.", "These states are calculated without spin–orbit coupling, which would split Te 5p, Th 5f and Th 6d.", "The remaining notes are on the crystal's structure and ground state.", "The gap in r²SCAN+rVV10 is typically 20 to 30% too narrow, by our tests.", "With spin–orbit coupling a gap in r²SCAN+rVV10 is usually too narrow, so it needn't be nearer the real one than the gap without."], "values": {"filled_shells": {"K 3p": {"electrons_per_atom": 6.0, "centre_eV": -13.47, "lower_mark_eV": -13.8, "upper_mark_eV": -13.2}, "Th 6d": {"electrons_per_atom": 2.3, "centre_eV": null, "lower_mark_eV": null, "upper_mark_eV": -1.1}, "Th 5f": {"electrons_per_atom": 0.6, "centre_eV": -0.85, "lower_mark_eV": -2.8, "upper_mark_eV": -0.3}, "Te 5s": {"electrons_per_atom": 1.8, "centre_eV": -9.72, "lower_mark_eV": -10.2, "upper_mark_eV": -9.3}, "Te 5p": {"electrons_per_atom": 4.9, "centre_eV": -1.29, "lower_mark_eV": -2.4, "upper_mark_eV": -0.5}}, "shares_within_0.3_eV_of_the_valence_band_top_percent": {"Te 5p": 89, "Th 5f": 5, "Sr 4d": 2, "Th 6d": 1, "the rest": 2}, "shares_within_0.3_eV_of_the_conduction_band_bottom_percent": {"Th 6d": 71, "Te 5p": 7, "Th 5f": 6, "Sr 4d": 3, "Te 5s": 1, "the rest": 13}, "shares_of_the_highest_filled_state_percent": {"Te 5p": 91, "Th 5f": 8, "the rest": 1}, "shares_of_the_lowest_empty_state_percent": {"Th 6d": 73, "Sr 4d": 7, "Te 5p": 5, "the rest": 14}}, "structure": {"cell": {"a": 8.111, "b": 4.674, "c": 8.499, "beta": 108.22}, "sites": [["K", "1a", 0, 0, 0], ["K", "1e", 0.5, 0.5, 0], ["Sr", "1f", 0, 0.5, 0.5], ["Th", "1g", 0.5, 0, 0.5], ["Te", "2m", 0.2577, 0, 0.7208], ["Te", "2n", 0.2741, 0.5, 0.2818]], "relaxed_in": "r²SCAN+rVV10", "starting_structure": "a calculated one from the Alexandria database"}, "ground_state": {"method": "r²SCAN+rVV10", "program": "our DFT code", "energy_above_hull_meV_per_atom": 9, "magnetic_order": "none"}, "notes_on_the_results": {"notes": ["Part of Th 6d lies far down, among the s bands, which pull its lower mark down to −8.8 eV, and can pull its centre too, which comes out at −2.48 eV, so neither is given as a value.", "The highest energy at which K 3p holds most of the states is −13.14 eV, and the next band begins 2.65 eV above that."]}, "run_times": {"this_property": ["Our DFT code, r²SCAN+rVV10 single point with density of states, 2 runs (8 atoms, 72 k-points, 672-point k-mesh for the density of states): 43 to 52 s each on 16 vCPUs (Intel Xeon).", "Of these, the runs added for the analysis of the shells (methods run: r²SCAN+rVV10) used 14 vCPU-minutes.", "Of these, the runs added for the analysis of the band edges (methods run: r²SCAN+rVV10) used 11 vCPU-minutes.", "A calculation may also rest on runs that weren't added for it."]}}